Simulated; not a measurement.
{"formula": "K4P2O7", "space_group": "P6_3/mmc", "property": "Bader charges", "method": {"name": "r²SCAN, with Bader's analysis of the density", "program": "our DFT code", "known_error": "In our tests on over 100 crystals, our DFT code's and VASP's mean charges of an element differed by 0.01 e in the median, and by about 0.3 e at most, in perchlorates, where our DFT code's match a calculation with all the electrons."}, "notes": ["Sites are numbered by element in the order of the structure's list, and are given only where an element's atoms differ by 0.05 e or more.", "A Bader charge is not an oxidation state: in a salt it's usually smaller, and in an alloy it also counts how the atoms share the space.", "Our own script averages the atoms' charges, and gives any maximum of the density on a bond between two like atoms of a non-metal or metalloid to those atoms.", "The remaining notes are on the crystal's structure and ground state.", "A real form can lie above another if it is made at high pressure or temperature. DFT can also misrank two forms, as r²SCAN puts rutile above anatase, and hcp Co above bcc.", "The gap in r²SCAN is typically 20 to 30% too narrow, by our tests."], "caution": "The crystal's structure or ground state is in some doubt; see the notes after the results.", "structure": {"cell": {"a": 5.917, "c": 14.882}, "sites": [["K", "2a", 0, 0, 0], ["K", "2b", 0, 0, 0.25], ["K", "4f", "1/3", "2/3", 0.5794], ["P", "4f", "1/3", "2/3", 0.1421], ["O", "2c", "1/3", "2/3", 0.25], ["O", "12k", 0.1909, 0.3818, 0.1136]], "relaxed_in": "r²SCAN", "starting_structure": "a measured one from the Crystallography Open Database"}, "values": {"mean_charges_e": {"K": 0.88, "P": 3.86, "O": -1.61}, "charges_of_unlike_sites_e": {"O1": -1.66, "O2": -1.6}, "mean_basin_volumes_Å3": {"K": 20.0, "P": 2.8, "O": 18.1}}, "ground_state": {"method": "r²SCAN", "program": "our DFT code", "energy_above_hull_meV_per_atom": 23, "magnetic_order": "none"}, "notes_on_the_results": {"notes": ["The basins leave out 6% of the cell, where the density is under 0.001 electrons per bohr³.", "The remaining notes are on the crystal's structure and ground state.", "The crystal lies 23 meV per atom above another structure of this formula, one built by analogy with a form of K₃LiP₂O₇, in space group C2."]}, "run_times": {"this_property": ["Our DFT code, r²SCAN single point with Bader charges (26 atoms, 147 k-points): 38 s on 4 vCPUs (AMD EPYC)."]}}